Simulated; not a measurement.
{"formula": "MgMoO4·H2O", "space_group": "P-1", "property": "point defect", "of": {"defect": "interstitial O"}, "method": {"name": "r²SCAN supercell at one k-point, searched from several starting structures in PBEsol, corrected for its size, and set against HSE06's band edges", "program": "VASP 6.6.1, with our DFT code for the band edges and the permittivity, and pydefect 0.10.1 for the correction"}, "notes": ["Charges from +4 to −2 were calculated, in a supercell of 90 atoms whose images lie 9.8 Å apart. There, at one mean-value k-point, away from Γ, VASP relaxed 23 defect structures with PBEsol, and then, with r²SCAN, the best at each charge that the defect held. A relaxation stops, often at its first step in the second functional, once it is predicted to gain under 4 meV more in the first or 8 meV in the second, and that gain is counted. One that runs out of steps may have up to 50 meV left. The size correction (after Kumagai and Oba) uses a static permittivity of 5.4 to 7.4 by axis.", "Each charge's spin was chosen at a k-point that splits degenerate levels, and in PBEsol unless another came close there, so a higher one may be the true one. Only its likeliest places were calculated, so a lower one may have been missed. Only the nearest neighbours are listed, so longer bonds may be left out.", "The remaining notes are on the crystal's structure and ground state.", "In a wide-gap oxide of Ti, V, Nb, Ta, Mo or W, the gap in r²SCAN is typically 0 to 15% below the measured edge of absorption, by our tests."], "caution": "Some of these results are doubtful; see the notes after them.", "values": {"stable_charges": null, "transition_levels": null, "formation_energy_with_fermi_level_at_valence_band_top_eV": null, "formation_energy_with_fermi_level_in_mid_gap_eV": null}, "structure": {"cell": {"a": 5.656, "b": 5.832, "c": 6.889, "alpha": 100.8, "beta": 95.12, "gamma": 106.34}, "sites": [["Mg", "2i", 0.1405, 0.2092, 0.1937], ["Mo", "2i", 0.2449, 0.3787, 0.7489], ["O", "2i", 0.1202, 0.1386, 0.8758], ["O", "2i", 0.1428, 0.2687, 0.4944], ["O", "2i", 0.1425, 0.6342, 0.8303], ["O", "2i", 0.4085, 0.0295, 0.2173], ["O", "2i", 0.4243, 0.5292, 0.2066], ["H", "2i", 0.3691, 0.8525, 0.1895], ["H", "2i", 0.424, 0.9057, 0.8126]], "relaxed_in": "r²SCAN", "starting_structure": "a measured one from the Crystallography Open Database"}, "ground_state": {"method": "r²SCAN", "program": "our DFT code", "energy_above_hull_meV_per_atom": 0, "magnetic_order": "none"}, "notes_on_the_results": {"notes": ["The band edges are HSE06's, by our DFT code, 5.7 eV apart. Aligned by the mean electrostatic potential, HSE06's valence-band top lies 0.74 eV below r²SCAN's, and its conduction-band bottom 0.38 eV above r²SCAN's, whose gap is 4.57 eV with the supercell's settings. Unless it is said below, a deep level stays put while those edges move, so its depth changes by that edge's shift.", "The defect's levels aren't settled, since at a charge of +4 a run didn't finish or didn't settle.", "The study goes on without counting those runs of the defect, so none of the numbers below is settled. As the Fermi level rises through the gap, the defect's charge goes from +3 to +1, then 0, then −2. (+3/+1) lies 0.58 eV above the valence-band top and 5.12 eV below the conduction-band bottom. It takes more than one electron at once (negative U), and there the charge +2 lies 0.15 eV higher. (+1/0) lies 1.54 eV above the valence-band top and 4.16 eV below the conduction-band bottom. (0/−2) lies 3.71 eV above the valence-band top and 1.99 eV below the conduction-band bottom. It takes more than one electron at once (negative U), and there the charge −1 lies 0.18 eV higher.", "At a charge of −2, it has 1 H at 1.39 Å, 1 Mo at 1.86 Å and 1 Mg at 2.12 Å, and one H atom has moved 0.9 Å off its site. At a charge of 0, it has 1 O at 1.48 Å and 1 H at 1.64 Å. At a charge of +1, with one unpaired electron and 93% of the atoms' spin on two O, it has 1 O at 1.34 Å. At a charge of +3, with one unpaired electron and 89% of the atoms' spin on three O, it has 1 O at 1.19 Å, and one O atom has moved 1.7 Å towards it.", "Formation energy, not settled: 2.39 eV with the Fermi level in mid-gap (−0.31 eV at the valence-band top and −1.59 eV at the conduction-band bottom), under the conditions of growth that favour the defect most, with a chemical potential, counted from the element at 0 K, of −1.10 eV for O, in equilibrium with O₂ gas at 1000 K and 1 bar. Under the conditions that favour it least, it costs 0.71 eV more. Where the energy is below zero, the defect would form until it had moved the Fermi level.", "At a charge of −2 the defect can capture a hole from the valence-band top, which frees 3.53 eV. Its luminescence isn't settled, since its levels aren't, so these numbers are only for information. The atoms then move, by 2.9 amu^½ Å in mass-weighted distance, and give 1.48 eV to phonons, so the emission peaks at 2.05 eV. Of that relaxation, 0.33 eV is the correction for the cell's size, mostly for the ions' polarisation beyond it. The motion and its forces are only those within the cell. By the forces that set off that motion, the phonons' mean energy is 94 meV, and so the Huang–Rhys factor is 16. That makes the band 0.88 eV wide at half its height in the cold, and 0.90 eV at 300 K. The two states' parabolas cross 0.71 eV up, which is the classical barrier to capture without light. Any error in HSE06's gap passes into these energies. This capture is at the level (−1/−2), 3.53 eV above the valence-band top and 2.16 eV below the conduction-band bottom. That isn't among the levels above, since the state at a charge of −1 misses being stable by 0.18 eV where it comes nearest. In that state, with one unpaired electron and 88% of the atoms' spin on two O, it has 1 H at 1.69 Å, 1 Mo at 1.92 Å and 1 Mg at 2.12 Å, and one H atom has moved 0.8 Å off its site.", "At a charge of +4 at least one starting structure didn't settle, or rearranged the whole cell, and is left out."], "on_the_method": {"known_error": "This sort of defect wasn't checked systematically, but donors' levels deeper than 0.1 eV were 0.4 eV from measured ones on average, and anion vacancies' 0.6 eV; formation energies were 0.5 eV off for Schottky and Frenkel pairs, nearly all in halides, and a like calculation of neutral oxygen vacancies was 0.8 eV off."}}, "run_times": {"this_property": ["Our DFT code, r²SCAN single point (18 atoms, 48 k-points): 9 s on 4 vCPUs (AMD EPYC).", "Our DFT code, HSE06 single point with band energies (18 atoms, 30 k-points, bands at 4 k-points): 66 s on 16 vCPUs (AMD EPYC).", "Our DFT code, r²SCAN single point with band energies (18 atoms, 100 k-points, bands at 4 k-points): 9 s on 16 vCPUs (AMD EPYC).", "Our DFT code, r²SCAN DFPT Γ-point phonons, permittivity and Born charges with their ground state (18 atoms, 48 k-points, further k-points of its own for the field's response): 34 s on 16 vCPUs (AMD EPYC).", "pydefect, finite-size charge corrections, 25 runs: 2 to 3 s each on 4 vCPUs, summing to 57 s.", "Its runs, timed or not, include those on the perfect crystal, and any on an element, but not those behind its hull of competing phases."]}}